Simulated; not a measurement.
{"formula": "MnGaAlO4", "space_group": "Cmcm", "property": "band gap", "method": {"name": "HSE06, without phonons or spin–orbit coupling", "program": "dft", "known_error": "In our tests on eight chalcogenides of divalent manganese, HSE06 missed the measured gap by 0.3 eV on average, and was about 1 eV too narrow in the one oxide."}, "notes": ["Excitations within a partly filled d shell can absorb light far below this gap.", "Coordinates of k are in the reciprocal axes of the conventional cell.", "The remaining notes are on the crystal's structure and ground state.", "r²SCAN+U can choose the wrong magnetic order, or give one to a crystal that really has none."], "values": {"band_gap_eV": 2.83, "gap_type": "direct", "valence_top_at": "Γ", "conduction_bottom_at": "Γ", "least_direct_gap_eV": 2.83, "sizes_of_the_largest_moments_within_atomic_spheres_μB": {"Mn": 4.28}}, "structure": {"cell": {"a": 5.855, "b": 8.893, "c": 6.055}, "sites": [["Mn", "4a", 0, 0, 0], ["Ga", "4c", 0, 0.3493, 0.25], ["Al", "4c", 0, 0.6462, 0.25], ["O", "8f", 0, 0.2448, 0.5089], ["O", "8g", 0.2229, 0.506, 0.25]], "relaxed_in": "r²SCAN+U (U = 1.7 eV on Mn)", "starting_structure": "a calculated one from the Alexandria database"}, "ground_state": {"method": "r²SCAN+U", "program": "dft", "energy_above_hull_meV_per_atom": 106, "band_gap_eV": 1.86, "magnetic_order": "antiferromagnetic"}, "notes_on_the_results": {"notes": ["The valence bands are as high at the zone-boundary point k = (0, 1, 0), to within 0.01 eV."]}, "run_times": {"this_property": ["HSE06 single point with band energies (14 atoms, 48 k-points, bands at 4 k-points, spin-polarised): 28 s on 16 vCPUs (AMD EPYC)."]}}